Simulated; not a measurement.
{"material": "amorphous SiO₂/largely crystalline HfO₂ with an oxide layer of Li", "family": "dipole layers between amorphous silica and largely crystalline hafnia", "design": {"dopant": "Li", "codopant": null, "share": 50}, "added_cations_1e14_per_cm2": {"Li": 7.26}, "method": "Learned potentials made this structure. NEP89 quenched the two films, and PET-MAD relaxed them, and then, with every mass set to 25 u, melted the middle of the stack at 5000 K, held it at 3200 K for 4.5 ps, cooled it to 1400 K in 9 ps and then to 100 K, and relaxed it. r²SCAN at 500 eV (PAW, Γ point, dipole correction) then relaxed it for up to 12 steps, towards 0.12 eV/Å. Atoms tagged 0 stayed where the potentials put them, and those tagged 2 moved as one body. The undoped stacks' and crystalline oxides' values were calculated beforehand in the DFT code, with the same PAW files. A threshold shift is the vacuum step of a blank, which is the same stack with a layer of HfO₂, less this stack's.", "check_against_measurements": "This method missed its check: for six elements, differences between mean shifts were 0.32 V off, where 0.25 was allowed and predicting no change gives 0.44. That supports a large change's direction, and not its size. The other quantities are unchecked. No measured shift was compared for Li.", "limits": "There is no silicon channel, gate metal or fixed charge, and the layer was put at the interface by hand. The potentials have no explicit long-range electrostatics. PET-MAD's energies favour large dipoles more than r²SCAN's do, so it probably exaggerates differences between layers. The slab's free faces can set its gap. The melt's height is fixed by an assumed volume for each oxide, which the added thickness mostly repeats.", "note": "This is one small glass. Its step scatters from glass to glass by 0.6 to 1.2 V, depending on the layer, so only the mean of many is a prediction. A state's shares are as the DFT code divides it among the atoms, and another division would give other shares.", "zero_of_the_shifts": "The blank only adds HfO₂ to HfO₂, which should shift nothing, yet its vacuum step lies 0.26 ± 0.05 V from that of the stack with no layer, for an unknown cause. So the zero of these shifts is unsure by about that much, and those from the blank were mostly more negative than the measured ones.", "threshold_shift_of_all_cells_V": {"mean": -0.852, "standard_error": 0.079, "cells": 126, "mean_from_the_stack_with_no_layer": -0.586}, "r2SCAN": {"vacuum_step_hafnia_less_silica_eV": -0.692, "slab_gap_eV": 4.587, "highest_filled_state_shares": {"Si": 0.0, "O": 0.95, "Hf": 0.04, "Li": 0.0}, "lowest_empty_state_shares": {"Si": 0.0, "O": 0.4, "Hf": 0.6, "Li": 0.0}, "threshold_shift_V": -0.726, "largest_force_left_eV_per_angstrom": 0.037, "dopants": {"Li": {"effective_coordination_number": 2.97, "oxygen_bond_angstrom": 1.909, "share_of_its_oxygens_on_Si": 0.57, "share_of_its_oxygens_on_Hf": 0.61}}, "Si_O_Si_bridges": 43, "oxygens_on_one_Si": 10, "O_O_bonds": 0}, "structure_from_the_learned_potentials": {"cell_angstrom": [10.5, 10.5, 28.0], "elements": "Si O O Si Si Si Si O O Si Si O Si O O O O O O Si O O Si O O O O Si O Si O Si O O O O O O Si O O O Si O Si O Si Si O Si O Si Si O O Si O O O O O O O Si O Si O O O O O O O O O Hf Hf Hf O O O Hf O Hf O Hf O Hf Hf Hf O O O Hf O O Hf Hf O O Hf Hf O O O Hf O O Hf O O Hf O O O O O Hf Hf O O Hf O O Hf O O Hf Hf O O O O O O O O O O O Hf O O O Li Li O O Li Li Li O Li O Li Li", "tags": "000110000011010101110110011001011111011101001111100011011110010010101010121212222212222122112112112121211122111211212122112212222111211211211122111111111111", "positions_angstrom": [[0.76, 0.581, 6.18], [4.452, 4.374, 8.346], [8.65, 3.185, 7.069], [3.894, 3.166, 12.32], [9.891, 4.037, 10.825], [4.683, 7.5, 6.88], [5.706, 1.906, 6.273], [0.191, 9.733, 6.887], [2.17, 0.05, 5.528], [8.631, 1.666, 6.48], [6.318, 6.94, 10.911], [4.908, 6.42, 10.311], [9.533, 9.768, 8.03], [8.676, 5.771, 14.096], [4.379, 6.017, 6.267], [10.338, 2.552, 11.082], [1.183, 1.844, 7.106], [1.549, 10.344, 11.428], [8.566, 4.348, 11.727], [6.536, 2.3, 13.518], [5.341, 3.475, 6.008], [5.47, 10.258, 9.882], [7.782, 5.047, 12.919], [3.704, 10.429, 7.783], [3.813, 7.754, 8.236], [4.186, 10.304, 12.309], [0.417, 5.2, 11.315], [9.352, 4.511, 7.673], [2.787, 3.875, 6.369], [1.522, 6.878, 14.223], [4.206, 8.718, 5.889], [9.231, 7.068, 14.953], [10.302, 9.912, 9.461], [0.072, 7.613, 14.225], [1.36, 5.51, 15.085], [7.729, 1.351, 13.141], [7.197, 1.58, 5.73], [6.06, 8.431, 11.552], [3.603, 3.442, 9.425], [6.764, 6.083, 12.206], [8.646, 0.603, 7.723], [3.735, 4.018, 10.921], [1.56, 3.396, 7.317], [2.054, 3.38, 8.862], [3.631, 7.238, 9.752], [3.582, 3.91, 13.681], [1.245, 6.56, 11.266], [2.66, 0.422, 12.468], [3.568, 8.6, 10.611], [7.62, 7.162, 8.028], [9.89, 1.242, 5.487], [4.726, 0.668, 8.813], [4.852, 9.42, 11.14], [2.389, 0.272, 14.05], [8.622, 8.436, 8.025], [0.116, 9.522, 11.039], [7.304, 6.914, 9.621], [3.891, 1.834, 9.602], [2.732, 1.994, 12.09], [9.582, 4.357, 9.269], [0.354, 4.46, 7.038], [0.394, 7.912, 11.06], [4.675, 0.869, 5.553], [4.265, 4.461, 6.722], [9.493, 10.014, 12.004], [3.661, 10.243, 6.158], [2.277, 6.427, 10.003], [8.454, 5.859, 7.444], [5.12, 8.628, 15.134], [5.608, 1.663, 7.89], [5.386, 2.507, 12.355], [6.298, 7.531, 7.141], [1.72, 7.047, 17.465], [6.5, 1.592, 22.511], [7.515, 8.625, 18.237], [5.062, 1.591, 20.985], [6.154, 1.666, 16.963], [10.317, 5.086, 20.981], [6.174, 10.34, 20.698], [8.945, 5.085, 22.449], [3.648, 6.846, 20.506], [10.312, 1.59, 20.982], [10.102, 1.712, 18.871], [5.059, 8.592, 20.991], [3.646, 10.344, 20.502], [7.647, 10.339, 22.083], [8.906, 3.331, 20.498], [3.444, 6.716, 18.348], [7.65, 6.839, 22.083], [7.65, 3.336, 22.081], [4.616, 0.245, 16.667], [2.223, 9.952, 16.973], [3.688, 8.596, 22.463], [0.906, 5.18, 17.113], [7.323, 3.488, 16.754], [8.9, 6.841, 20.498], [3.604, 10.458, 18.4], [8.715, 10.333, 18.277], [1.248, 8.591, 22.51], [7.538, 5.124, 18.731], [2.397, 6.841, 22.087], [8.673, 3.393, 18.381], [6.183, 3.339, 20.69], [2.276, 1.561, 18.579], [9.672, 6.563, 16.481], [3.402, 3.283, 18.353], [0.933, 3.338, 20.69], [6.506, 5.087, 22.511], [0.738, 1.657, 17.242], [2.296, 4.93, 18.594], [7.126, 6.666, 16.74], [2.399, 3.339, 22.084], [8.199, 8.32, 14.918], [4.351, 8.573, 18.714], [0.926, 6.841, 20.697], [7.348, 0.019, 16.577], [0.924, 10.342, 20.696], [8.652, 6.884, 18.35], [2.395, 10.342, 22.087], [8.94, 8.591, 22.453], [2.635, 7.861, 14.85], [6.732, 8.625, 16.252], [3.69, 1.591, 22.459], [3.655, 3.337, 20.502], [6.045, 5.054, 17.313], [6.175, 6.842, 20.699], [1.253, 5.088, 22.51], [10.311, 8.592, 20.983], [5.066, 5.088, 20.986], [4.469, 6.24, 16.707], [5.811, 1.919, 14.919], [10.072, 5.161, 18.749], [8.896, 10.342, 20.496], [4.811, 5.052, 18.921], [4.876, 1.589, 18.812], [6.5, 8.59, 22.513], [10.007, 3.328, 16.789], [9.971, 8.554, 18.826], [1.248, 1.594, 22.512], [7.602, 1.627, 18.489], [3.381, 9.654, 15.347], [4.798, 3.375, 16.908], [3.694, 5.09, 22.455], [8.94, 1.586, 22.456], [4.39, 3.152, 15.123], [4.283, 6.91, 15.009], [2.018, 6.636, 12.694], [2.033, 3.273, 16.64], [2.047, 3.881, 14.633], [9.084, 1.363, 11.859], [8.508, 3.769, 15.329], [10.096, 0.078, 16.851], [8.364, 10.055, 13.428], [7.091, 3.88, 13.818], [0.756, 8.718, 17.365], [1.379, 1.834, 10.499]]}, "structure_after_r2SCAN": {"cell_angstrom": [10.5, 10.5, 28.0], "elements": "Si O O Si Si Si Si O O Si Si O Si O O O O O O Si O O Si O O O O Si O Si O Si O O O O O O Si O O O Si O Si O Si Si O Si O Si Si O O Si O O O O O O O Si O Si O O O O O O O O O Hf Hf Hf O O O Hf O Hf O Hf O Hf Hf Hf O O O Hf O O Hf Hf O O Hf Hf O O O Hf O O Hf O O Hf O O O O O Hf Hf O O Hf O O Hf O O Hf Hf O O O O O O O O O O O Hf O O O Li Li O O Li Li Li O Li O Li Li", "tags": "000110000011010101110110011001011111011101001111100011011110010010101010121212222212222122112112112121211122111211212122112212222111211211211122111111111111", "positions_angstrom": [[0.76, 0.581, 6.18], [4.452, 4.374, 8.346], [8.65, 3.185, 7.069], [3.804, 3.189, 12.274], [9.862, 4.02, 10.821], [4.683, 7.5, 6.88], [5.706, 1.906, 6.273], [0.191, 9.733, 6.887], [2.17, 0.05, 5.528], [8.631, 1.666, 6.48], [6.266, 6.93, 10.881], [4.866, 6.412, 10.273], [9.533, 9.768, 8.03], [8.537, 5.766, 14.044], [4.379, 6.017, 6.267], [10.29, 2.526, 11.066], [1.183, 1.844, 7.106], [1.52, 10.327, 11.368], [8.518, 4.33, 11.686], [6.426, 2.261, 13.443], [5.341, 3.475, 6.008], [5.447, 10.231, 9.872], [7.697, 5.005, 12.862], [3.704, 10.429, 7.783], [3.813, 7.754, 8.236], [4.136, 10.327, 12.275], [0.381, 5.184, 11.315], [9.352, 4.511, 7.673], [2.787, 3.875, 6.369], [1.346, 6.914, 14.152], [4.206, 8.718, 5.889], [9.052, 7.11, 14.846], [10.288, 9.946, 9.448], [-0.109, 7.638, 14.101], [1.154, 5.549, 14.997], [7.589, 1.28, 13.051], [7.197, 1.58, 5.73], [6.011, 8.41, 11.547], [3.6, 3.444, 9.418], [6.673, 6.028, 12.15], [8.646, 0.603, 7.723], [3.681, 4.061, 10.893], [1.56, 3.396, 7.317], [2.054, 3.38, 8.862], [3.586, 7.234, 9.741], [3.466, 3.941, 13.622], [1.183, 6.558, 11.217], [2.605, 0.445, 12.406], [3.527, 8.582, 10.618], [7.62, 7.162, 8.028], [9.89, 1.242, 5.487], [4.726, 0.668, 8.813], [4.81, 9.411, 11.135], [2.276, 0.321, 13.972], [8.622, 8.436, 8.025], [0.082, 9.515, 11.012], [7.281, 6.918, 9.614], [3.902, 1.842, 9.598], [2.664, 2.01, 12.007], [9.582, 4.357, 9.269], [0.354, 4.46, 7.038], [0.319, 7.897, 10.976], [4.675, 0.869, 5.553], [4.265, 4.461, 6.722], [9.463, 10.002, 11.985], [3.661, 10.243, 6.158], [2.226, 6.424, 9.963], [8.454, 5.859, 7.444], [4.935, 8.65, 14.981], [5.608, 1.663, 7.89], [5.291, 2.524, 12.284], [6.298, 7.531, 7.141], [1.451, 7.108, 17.37], [6.182, 1.657, 22.397], [7.249, 8.694, 18.103], [4.744, 1.656, 20.871], [5.933, 1.702, 16.881], [10.0, 5.152, 20.867], [5.857, 10.405, 20.584], [8.627, 5.15, 22.335], [3.331, 6.912, 20.391], [9.994, 1.656, 20.868], [9.826, 1.782, 18.752], [4.742, 8.657, 20.876], [3.329, 10.409, 20.388], [7.33, 10.404, 21.969], [8.589, 3.396, 20.383], [3.178, 6.775, 18.232], [7.332, 6.904, 21.969], [7.333, 3.401, 21.967], [4.452, 0.223, 16.592], [2.026, 9.957, 16.87], [3.371, 8.661, 22.349], [0.65, 5.242, 17.023], [7.076, 3.549, 16.66], [8.583, 6.906, 20.384], [3.355, 10.506, 18.294], [8.477, 10.39, 18.154], [0.93, 8.656, 22.396], [7.252, 5.198, 18.627], [2.08, 6.906, 21.973], [8.403, 3.468, 18.275], [5.866, 3.404, 20.576], [2.014, 1.611, 18.451], [9.445, 6.642, 16.384], [3.145, 3.338, 18.225], [0.616, 3.404, 20.576], [6.188, 5.152, 22.396], [0.48, 1.732, 17.139], [2.028, 4.983, 18.482], [6.876, 6.73, 16.614], [2.082, 3.404, 21.97], [8.009, 8.351, 14.774], [4.084, 8.621, 18.639], [0.609, 6.906, 20.583], [7.171, 0.084, 16.45], [0.607, 10.407, 20.582], [8.371, 6.95, 18.238], [2.078, 10.407, 21.973], [8.623, 8.656, 22.339], [2.437, 7.898, 14.799], [6.535, 8.694, 16.099], [3.373, 1.656, 22.345], [3.338, 3.402, 20.387], [5.782, 5.119, 17.203], [5.858, 6.907, 20.585], [0.936, 5.153, 22.396], [9.994, 8.657, 20.869], [4.749, 5.153, 20.872], [4.212, 6.308, 16.593], [5.653, 1.912, 14.823], [9.786, 5.224, 18.639], [8.579, 10.407, 20.382], [4.53, 5.106, 18.798], [4.602, 1.657, 18.7], [6.183, 8.655, 22.399], [9.752, 3.41, 16.68], [9.69, 8.618, 18.71], [0.93, 1.659, 22.397], [7.341, 1.681, 18.393], [3.208, 9.67, 15.273], [4.56, 3.414, 16.785], [3.376, 5.155, 22.341], [8.623, 1.651, 22.342], [4.254, 3.124, 15.017], [4.096, 6.951, 14.87], [1.933, 6.681, 12.65], [1.793, 3.332, 16.53], [1.945, 3.955, 14.625], [9.018, 1.33, 11.83], [8.34, 3.844, 15.303], [9.894, 0.126, 16.75], [8.277, 10.014, 13.372], [7.024, 3.821, 13.744], [0.499, 8.785, 17.243], [1.318, 1.814, 10.437]]}, "run_times": ["melt and quench of 2 cells with the learned potential PET-MAD, 64 runs (156 atoms): 1,979 to 5,468 s each on 4 vCPUs (AMD EPYC, Intel Xeon).", "r²SCAN relaxation, 126 runs (156 atoms): 79 to 797 s each on 16 vCPUs (AMD EPYC, Intel Xeon).", "HSE06 single point, 4 runs (156 atoms): 360 to 636 s each on 16 vCPUs (AMD EPYC, Intel Xeon)."]}